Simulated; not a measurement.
{"formula": "Ca2TiPt3Si4", "space_group": "P-4m2", "property": "orbital make-up of the electronic states", "method": {"name": "r²SCAN, with Löwdin's projections of the states", "program": "our DFT code", "known_error": "In our tests on 61 crystals, our DFT code and VASP agreed within 0.05 eV on a centre and 1 point on a share nine times in ten, but another choice of orbitals often changes a share by 10 to 60% of itself, and typically moves a centre by 0.1 eV, or by 0.3 for an early metal's d and 0.7 for a metal's p."}, "notes": ["Our DFT code projects the states on free atoms' orbitals, made orthogonal by Löwdin's method, and our own script averages over energy, so counts and shares are approximate.", "A shell's centre is the mean energy of the middle 80% of its filled states, over all its element's atoms, and its marks are the means around their 10% and 90% points. Its count includes its share of the bonds, so a formally empty shell has one too.", "Energies are from the Fermi level, and states are counted down to −12 eV, or −17 for Ti 3d and Si 3p. A shell may have gaps between its marks, so its centre is a mean and needn't be a level. Weight in a distant band can pull a mark far out, and the centre too.", "Densities of states are of both spins, and are converged to about 5%, except beside narrow peaks and in dips. Those at the Fermi level are averaged over about 0.1 eV, so beside a steep edge they take in its tail.", "The rest of the states lies in shells that aren't named, such as most elements' outer s, or in no orbital, as between the atoms. Most metals' empty p shells aren't projected on, so their neighbours' counts and shares take in part of that weight.", "The empty d shell of Ca is projected on for the shares, and not for the counts.", "The d shell of Ca is wide enough to take in part of the neighbours' states, so its weight at the Fermi level can be too high.", "These states are calculated without spin–orbit coupling, which would split Pt 5d."], "values": {"filled_shells": {"Ti 3d": {"electrons_per_atom": 2.9, "centre_eV": -1.62, "lower_mark_eV": -5.3, "upper_mark_eV": -0.3}, "Pt 5d": {"electrons_per_atom": 9.0, "centre_eV": -4.29, "lower_mark_eV": -6.3, "upper_mark_eV": -2.1}, "Si 3p": {"electrons_per_atom": 3.1, "centre_eV": -3.46, "lower_mark_eV": -7.0, "upper_mark_eV": -0.6}}, "states_at_the_fermi_level_per_eV_per_atom": 0.39, "mean_states_per_eV_per_atom_in_ranges_from_the_fermi_level": {"−1.5 to 0 eV": 0.57, "−0.3 to 0 eV": 0.45, "0 to 0.3 eV": 0.4, "0 to 1.5 eV": 0.42}, "shares_at_the_fermi_level_percent": {"Si 3p": 30, "Ti 3d": 28, "Pt 5d": 18, "Ca 3d": 11, "the rest": 13}, "states_at_the_fermi_level_per_eV_per_atom_of_its_element": {"Ca 3d": 0.22, "Ti 3d": 1.08, "Pt 5d": 0.23, "Si 3p": 0.3}}, "structure": {"cell": {"a": 4.112, "c": 10.502}, "sites": [["Ca", "2g", 0, 0.5, 0.2538], ["Ti", "1a", 0, 0, 0], ["Pt", "1b", 0.5, 0.5, 0], ["Pt", "2g", 0, 0.5, 0.6221], ["Si", "1c", 0.5, 0.5, 0.5], ["Si", "1d", 0, 0, 0.5], ["Si", "2g", 0, 0.5, 0.8575]], "relaxed_in": "r²SCAN", "starting_structure": "a calculated one from the Alexandria database"}, "ground_state": {"method": "r²SCAN", "program": "our DFT code", "energy_above_hull_meV_per_atom": 49, "magnetic_order": "none"}, "notes_on_the_results": {"notes": ["Within 1.5 eV of the Fermi level the density of states, per eV and atom and averaged over about 0.1 eV, is highest (0.67) at −1.20 eV. It stays above half of that from −2.58 to +0.47 eV, which reaches beyond those 1.5 eV. Within 1.5 eV of the Fermi level it is lowest (0.30) at +0.55 eV."]}, "run_times": {"this_property": ["Our DFT code, r²SCAN single point with density of states, 2 runs (10 atoms, 324 k-points, 1,792-point k-mesh for the density of states): 23 to 26 s each on 16 vCPUs (AMD EPYC).", "Of these, the runs added for the analysis of the shells (methods run: r²SCAN) used 6.1 vCPU-minutes.", "Of these, the runs added for the analysis of the Fermi level (methods run: r²SCAN) used 6.9 vCPU-minutes.", "A calculation may also rest on runs that weren't added for it."]}}